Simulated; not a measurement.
{"formula": "Mg2(PO4)(OH)·3H2O", "space_group": "P2_1/c", "property": "elastic stiffness", "method": {"name": "r²SCAN, from the stresses under strains of about 1% with the atoms relaxed, at 0 K", "program": "dft", "known_error": "In our tests of r²SCAN on semiconductors and insulators without moments, the bulk modulus was typically 6% from the measured one (167 crystals), and the shear modulus 4%, mostly too high (57)."}, "notes": ["The constants are the independent ones, in Voigt's notation, with x along a and y in the plane of a and b.", "The first three moduli are a polycrystal's, as Hill's means of Reuss's and Voigt's bounds, and they give the sound speeds and the Debye temperature. The hydrostatic bulk modulus is a single crystal's, in the limit of zero pressure. The minimum conductivity is Cahill's estimate of what vibrations alone would carry in the same solid fully disordered, at high temperature, and isn't the crystal's.", "An elastically stable crystal can still have unstable vibrations.", "The remaining notes are on the crystal's structure and ground state.", "The gap in r²SCAN is typically 20 to 30% too narrow, by our tests."], "values": {"bulk_modulus_GPa": 55.6, "shear_modulus_GPa": 30.9, "young_modulus_GPa": 78.3, "poisson_ratio": 0.27, "elastically_stable": true, "elastic_constants_GPa": {"C11": 105, "C12": 48.2, "C13": 34.1, "C22": 77.6, "C23": 38.1, "C33": 88.7, "C44": 39.5, "C55": 34.1, "C66": 37.0, "C15": 4.2, "C25": 8.0, "C35": 9.1, "C46": 1.5}, "density_g_per_cm3": 2.33, "hydrostatic_bulk_modulus_GPa": 54.3, "bulk_modulus_bounds_GPa": [54.3, 56.9], "shear_modulus_bounds_GPa": [29.7, 32.2], "universal_anisotropy_index": 0.47, "bulk_over_shear_modulus": 1.8, "young_moduli_along_x_y_z_GPa": [73.3, 48.5, 67.7], "linear_compressibilities_along_x_y_z_per_TPa": [4.04, 7.37, 6.97], "longitudinal_sound_speed_km_per_s": 6.45, "transverse_sound_speed_km_per_s": 3.64, "mean_sound_speed_km_per_s": 4.05, "debye_temperature_K": 591, "minimum_lattice_thermal_conductivity_W_per_m_K": 1.8}, "structure": {"cell": {"a": 4.704, "b": 12.91, "c": 10.42, "beta": 104.59}, "sites": [["Mg", "4e", 0.051, 0.0103, 0.1552], ["Mg", "4e", 0.0609, 0.7111, 0.5013], ["H", "4e", -0.0107, 0.1811, 0.7574], ["H", "4e", 0.0491, 0.1117, 0.4143], ["H", "4e", 0.3146, 0.1813, 0.84], ["H", "4e", 0.3436, 0.1708, 0.4537], ["H", "4e", 0.3849, 0.6059, 0.8526], ["H", "4e", 0.4337, 0.5653, 0.5251], ["H", "4e", 0.4432, 0.0083, 0.6796], ["P", "4e", 0.4011, 0.6776, 0.2765], ["O", "4e", 0.1226, 0.1469, 0.8357], ["O", "4e", 0.1692, 0.1552, 0.4851], ["O", "4e", 0.2089, 0.5797, 0.2389], ["O", "4e", 0.2259, 0.5639, 0.5166], ["O", "4e", 0.2603, 0.7461, 0.8572], ["O", "4e", 0.2898, 0.1465, 0.142], ["O", "4e", 0.3619, 0.5346, 0.8212], ["O", "4e", 0.4162, 0.7326, 0.1464]], "relaxed_in": "r²SCAN", "starting_structure": "a measured one from the Crystallography Open Database"}, "ground_state": {"method": "r²SCAN", "program": "dft", "energy_above_hull_meV_per_atom": 0, "magnetic_order": "none"}, "run_times": {"this_property": ["r²SCAN relaxation in a fixed cell for the elastic constants, 9 runs (72 atoms, 36 k-points): from 22 s to 80 s (both of those: 6 steps) on 16 vCPUs, summing to 8.0 min."]}}